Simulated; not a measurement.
{"formula": "NbP4O12", "space_group": "C2/c", "property": "electric field gradients and quadrupole couplings", "method": {"name": "r²SCAN", "program": "dft", "known_error": "In our tests on 74 crystals, none a known magnet or with a U, 83 quadrupole couplings lay typically 10% from the measured ones, but small ones can be far off, and in four salts with nearly degenerate d orbitals Fe's Mössbauer splittings were mostly 1.6 to 3 times too large."}, "notes": ["The gradients are for atoms at rest. Vzz is the tensor's principal value of largest size. A coupling is the size of eQVzz/h, for the isotope's tabulated quadrupole moment Q (Stone, IAEA, INDC(NDS)-0833, 2021). A site's number counts its element's sites in the structure's order.", "The gradients are those of the magnetic state, whose order, uneven filling of the orbitals or slight distortion can give a site a gradient or an asymmetry that the structure's symmetry forbids. Where it makes a site's atoms differ, the largest is given. An NQR line leaves out the hyperfine field of that order, which would split it.", "The remaining notes are on the crystal's structure and ground state.", "r²SCAN can choose the wrong magnetic order, or give one to a crystal that really has none."], "caution": "Some of these results are doubtful; see the notes after them.", "values": {"sites": {"Nb": {"Vzz_1e21_V_per_m2": 6.27, "asymmetry": 0.05, "Vzz_axis": "at 16° to its shortest bond (to O)", "isotope": "93Nb", "quadrupole_coupling_size_MHz": 48.5, "highest_NQR_line_MHz": 8.09}, "P1": {"Vzz_1e21_V_per_m2": -5.11, "asymmetry": 0.84}, "P2": {"Vzz_1e21_V_per_m2": -7.56, "asymmetry": 0.58}, "O1": {"Vzz_1e21_V_per_m2": 9.6, "asymmetry": 0.25, "isotope": "17O", "quadrupole_coupling_size_MHz": 5.94, "highest_NQR_line_MHz": 1.76}, "O2": {"Vzz_1e21_V_per_m2": 10.4, "asymmetry": 0.16, "isotope": "17O", "quadrupole_coupling_size_MHz": 6.42, "highest_NQR_line_MHz": 1.92}, "O3": {"Vzz_1e21_V_per_m2": 13.7, "asymmetry": 0.29, "isotope": "17O", "quadrupole_coupling_size_MHz": 8.49, "highest_NQR_line_MHz": 2.51}, "O4": {"Vzz_1e21_V_per_m2": 14.4, "asymmetry": 0.33, "isotope": "17O", "quadrupole_coupling_size_MHz": 8.94, "highest_NQR_line_MHz": 2.63}, "O5": {"Vzz_1e21_V_per_m2": 9.35, "asymmetry": 0.03, "isotope": "17O", "quadrupole_coupling_size_MHz": 5.79, "highest_NQR_line_MHz": 1.74}, "O6": {"Vzz_1e21_V_per_m2": 6.97, "asymmetry": 0.1, "isotope": "17O", "quadrupole_coupling_size_MHz": 4.31, "highest_NQR_line_MHz": 1.29}}}, "structure": {"cell": {"a": 12.142, "b": 8.369, "c": 10.355, "beta": 121.42}, "sites": [["Nb", "4e", 0, 0.0547, 0.25], ["P", "8f", -0.0004, 0.2638, 0.9729], ["P", "8f", 0.2009, 0.4844, 0.1871], ["O", "8f", 0.0249, 0.2327, 0.4017], ["O", "8f", 0.0281, 0.1245, 0.9058], ["O", "8f", 0.1177, 0.3847, 0.0329], ["O", "8f", 0.1133, 0.3615, 0.6603], ["O", "8f", 0.1856, 0.0431, 0.3251], ["O", "8f", 0.2293, 0.4024, 0.3247]], "relaxed_in": "r²SCAN", "starting_structure": "a calculated one from the Alexandria database"}, "ground_state": {"method": "r²SCAN", "program": "dft", "energy_above_hull_meV_per_atom": 16, "magnetic_order": "antiferromagnetic", "kind_of_order_is_decided_in_this_method": false}, "notes_on_the_results": {"notes": ["By Löwdin's projections, Nb's d orbitals hold 3.01 electrons, and dxy + dx²−y² − (dxz + dyz)/2 − dz² is +0.58, with z along the axis of Vzz. These counts move charge from anions to cations, so they compare only between sites with like neighbours, and to about 0.03 electron. A positive imbalance makes Vzz more positive, but uneven p orbitals, which aren't counted, often outweigh it.", "Where the asymmetry is near 1, Vzz's sign and axis say little.", "The remaining notes are on the crystal's structure and ground state.", "Learned potentials relaxed some other structures of this formula and put them higher, and DFT didn't calculate them, so one may still be lower.", "The magnetic order is undecided, since the lowest states are too close to rank with confidence.", "The gap depends on the order: in r²SCAN and on the same k-points, another state, with a net moment of 1.0 μB per formula unit, has a gap that is 0.20 eV narrower.", "Without a U, the gap in r²SCAN of a compound with moments on an open d shell can be several times too narrow."]}, "run_times": {"this_property": ["r²SCAN single point with electric field gradients (34 atoms, 100 k-points, spin-polarised): 71 s on 16 vCPUs (AMD EPYC).", "r²SCAN single point (34 atoms, 100 k-points, spin-polarised): 94 s on 16 vCPUs (AMD EPYC).", "Together these used 44 vCPU-minutes."]}}